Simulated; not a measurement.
{"formula": "Co6ZnGa5", "space_group": "Cmmm", "property": "magnetic ground state among collinear orders", "method": {"name": "r²SCAN", "program": "dft", "known_error": "On metals of V to Ni other than oxides and halides in our tests, it told rightly whether a magnet has a net moment or is an antiferromagnet in 82 of 96, made strong magnets' net moments 14% too large on average, and gave moments to 13 of 22 that have no magnetic order. Its competing phases and elements may have used any of our builds. Put on one zero, their energies agreed within 0.13 meV per atom in nine of ten, but about one magnetic run in fifty ended in another state."}, "notes": ["The moments are spins alone, and a site's is that within a sphere whose radius is about 0.4 of its atom's shortest bond.", "A label such as Co1 counts that element's sites, in the structure's order.", "r²SCAN puts the magnetic metals Cr, Fe and Co too low in energy beside many of their compounds, so one that has been made can seem unstable, most of all where that element is among its competing phases.", "Plain r²SCAN's moments in the antiferromagnetic metals that we tested were about right where the measured ones are large, but 1 to 2 μB too high where those are about 2 μB or less. Plain r²SCAN also gives moments, small or large, to many metals that have no magnetic order."], "caution": "Some of these results are doubtful; see the notes after them.", "values": {"magnetic_order": "antiferromagnetic", "kind_of_order_is_decided_in_this_method": true, "net_moment_μB_per_formula_unit": 0.0, "site_moments_μB": {"Co1": [0.87, -0.87], "Co2": [0.84, -0.84]}, "list_of_orders": [{"order": "the ground state's order (spins opposed in all of the Co2–Co2 pairs at 2.79 Å, all of the Co1–Co2 pairs at 2.82 Å and none of the Co1–Co1 pairs at 2.88 Å)", "energy_meV_per_magnetic_atom": -17.0}, {"order": "spins opposed in none of the Co2–Co2 pairs at 2.79 Å, all of the Co1–Co2 pairs at 2.82 Å and none of the Co1–Co1 pairs at 2.88 Å (0.6 to 0.9 μB on Co)", "energy_meV_per_magnetic_atom": 0}, {"order": "spins opposed in all of the Co2–Co2 pairs at 2.79 Å, half of the Co1–Co2 pairs at 2.82 Å and none of the Co1–Co1 pairs at 2.88 Å (0.6 to 0.8 μB on Co)", "energy_meV_per_magnetic_atom": 1.4}]}, "structure": {"cell": {"a": 3.984, "b": 11.957, "c": 5.876}, "sites": [["Co", "4k", 0, 0, 0.2551], ["Co", "8n", 0, 0.3317, 0.2506], ["Zn", "2b", 0.5, 0, 0], ["Ga", "2c", 0.5, 0, 0.5], ["Ga", "4i", 0, 0.1636, 0], ["Ga", "4j", 0, 0.1669, 0.5]], "relaxed_in": "r²SCAN", "starting_structure": "a calculated one from the Alexandria database"}, "ground_state": {"method": "r²SCAN", "program": "dft", "energy_above_hull_meV_per_atom": 4}, "notes_on_the_results": {"notes": ["By their coarse meshes of k-points, the list's energies can be several meV off.", "Spins are opposed in all of the Co2–Co2 pairs at 2.79 Å and in all of the Co1–Co2 pairs at 2.83 Å. The spins form alternating (100) layers, 2.0 Å apart.", "This is the lowest state found from 34 collinear starts. The list's distances and energies, per Co, are from rougher runs with fewer k-points, on the structure relaxed from parallel spins. With the two compared states relaxed and with the full k-points, this state lies 18.0 meV per Co below the state that parallel spins led to. Some spins of a parallel start turned over by themselves, so there is no relaxed parallel state to compare with. The list leaves out further states, from +5.1 up."]}}